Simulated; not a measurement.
{"formula": "PbFe2Cl8", "space_group": "C2/m", "property": "magnetic ground state among collinear orders", "method": {"name": "r²SCAN+U+rVV10 (U = 2.5 eV on Fe)", "program": "dft", "known_error": "On oxides and halides with a U in our tests, it told rightly whether a magnet has a net moment or is an antiferromagnet in 158 of 184, missed measured ordered moments by 0.3 μB on average, and gave an order to 10 of 11 that really have none. Its competing phases and elements may have used any of our builds. Put on one zero, their energies agreed within 0.13 meV per atom in nine of ten, but about one magnetic run in fifty ended in another state."}, "notes": ["The moments are spins alone, and a site's is that within a sphere whose radius is about 0.4 of its atom's shortest bond.", "A label such as Cl1 counts that element's sites, in the structure's order.", "The values with spin–orbit coupling rest on a further run, with no atom moved and the spins started along c. All the others leave it out.", "In our tests on five chlorides and bromides, the gap in r²SCAN with a U was up to 1.5 eV too narrow."], "caution": "Some of these results are doubtful; see the notes after them.", "values": {"magnetic_order": "antiferromagnetic", "kind_of_order_is_decided_in_this_method": true, "net_moment_μB_per_formula_unit": 0.0, "site_moments_μB": {"Fe": [3.87, -3.87], "Cl1": [0.12, -0.12], "Cl2": [0.17, -0.17], "Cl3": [0.14, -0.14]}, "with_spin_orbit": {"sizes_of_spin_moments_μB": {"Fe": 3.87, "Cl": 0.14}}, "without_it_on_the_same_k_points": {"sizes_of_spin_moments_μB": {"Fe": 3.87, "Cl": 0.14}}, "list_of_orders": [{"order": "the ground state's order (spins opposed in none of the Fe–Fe pairs at 4.69 Å, all at 5.16 Å and none at 5.63 Å)", "energy_meV_per_magnetic_atom": -10.0}, {"order": "spins opposed in half of the Fe–Fe pairs at 4.69 Å, all at 5.16 Å and half at 5.63 Å", "energy_meV_per_magnetic_atom": -9.7}, {"order": "spins opposed in all of the Fe–Fe pairs at 4.69 Å, all at 5.16 Å and all at 5.63 Å", "energy_meV_per_magnetic_atom": -9.5}, {"order": "spins opposed in all of the Fe–Fe pairs at 4.69 Å, none at 5.16 Å and none at 5.63 Å", "energy_meV_per_magnetic_atom": -9.4}, {"order": "parallel spins", "energy_meV_per_magnetic_atom": 0}]}, "structure": {"cell": {"a": 12.684, "b": 7.167, "c": 6.976, "beta": 104.16}, "sites": [["Pb", "2a", 0, 0, 0], ["Fe", "4i", 0.2036, 0, 0.6797], ["Cl", "4i", 0.1747, 0, 0.351], ["Cl", "4i", 0.3791, 0, 0.7896], ["Cl", "8j", 0.1189, 0.2382, 0.7821]], "relaxed_in": "r²SCAN+U+rVV10 (U = 2.5 eV on Fe)", "starting_structure": "a calculated one from the Alexandria database"}, "ground_state": {"method": "r²SCAN+U+rVV10", "program": "dft", "energy_above_hull_meV_per_atom": 64}, "notes_on_the_results": {"notes": ["By their coarse meshes of k-points, the list's energies can be several meV off.", "The crystal's relaxation moved far from the starting structure.", "Another structure of this formula, one built by analogy with a form of SrFe₂Cl₈, in space group C2/c, lies 10 meV per atom below the crystal.", "Spins are parallel out to 4.69 Å, and opposed in all of the Fe–Fe pairs at 5.16 Å and in none at 5.62 Å. The spins form (101) layers 1.3 to 1.4 Å apart, two up and two down.", "This is the lowest state found from 18 collinear starts. The list's distances and energies, per Fe, are from rougher runs with fewer k-points, on the structure relaxed from parallel spins. With the two compared states relaxed and with the full k-points, this state lies 10.2 meV per Fe below parallel spins. The list leaves out further states, from −9.0 up."]}}